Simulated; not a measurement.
{"formula": "Y2Pd2Al3", "space_group": "C2/m", "property": "relaxed structure and formation energy", "method": {"name": "r²SCAN", "program": "dft", "known_error": "On alloys and other crystals with few anions or none in our tests, it missed measured formation enthalpies by 0.05 eV per atom and volumes by 1.5% on average. Its competing phases and elements may have used any of our builds. Put on one zero, their energies agreed within 0.13 meV per atom in nine of ten, but about one magnetic run in fifty ended in another state."}, "notes": ["A learned potential took the relaxation's first steps, and DFT finished it. No distortion of lower symmetry was looked for, except any that an order of spins or orbitals brings, so the crystal may be unstable against one.", "The hull is built from a list of measured and predicted phases of these elements, in the same method. Most of those were relaxed by a learned potential and then loosely by DFT, which in a few left the potential's cell as it was.", "In our tests the cohesive energies of 22 transition metals missed by 0.4 eV per atom on average, and a compound carries its elements' errors in proportion.", "The states at the Fermi level are averaged over about 0.1 eV.", "A label such as Al1 counts that element's sites, in the structure's order.", "The formation energy is relative to hcp Y (ferromagnetic in r²SCAN, unlike the real metal; the moments lower that metal by about 40 meV per Y atom), fcc Pd (ferromagnetic in r²SCAN, unlike the real metal; the moments lower that metal by about 10 meV per Pd atom) and fcc Al.", "Our list of phases has no other structure of this formula, so none was compared."], "values": {"formation_energy_eV_per_atom": -0.831, "energy_above_hull_meV_per_atom": 40, "cohesive_energy_eV_per_atom": 4.72, "band_gap_eV": 0.0, "states_at_fermi_level_per_eV_per_atom": 0.57, "unenhanced_sommerfeld_coefficient_mJ_per_K2_per_mol_of_atoms": 1.35, "density_g_per_cm3": 5.76, "volume_Å3_per_atom": 19.42, "magnetic_order": "none", "dimensions_of_bonding": 3, "is_polar": false, "nearest_neighbours_Å": {"Pd–Al": 2.55, "Y–Pd": 2.88}, "neighbours": {"Y": "4 Pd (1 at 2.88, 2 at 3.08 and 1 at 3.09 Å), 8 Al at 3.12 to 3.33 Å and 3 Y (2 at 3.58 and 1 at 3.73 Å)", "Pd": "5 Al (1 at 2.55, 2 at 2.64 and 2 at 2.65 Å), 4 Y (1 at 2.88, 2 at 3.08 and 1 at 3.09 Å) and 1 Pd at 3.12 Å", "Al1": "4 Pd at 2.65 Å, 2 Al at 2.73 Å and 6 Y (2 at 3.26 and 4 at 3.33 Å) [distorted icosahedron]", "Al2": "3 Pd (1 at 2.55 and 2 at 2.64 Å), 4 Al (1 at 2.73, 1 at 3.05 and 2 at 3.12 Å) and 5 Y (2 at 3.12, 1 at 3.24 and 2 at 3.32 Å)"}, "lowest_mixture_of_other_formulas": [{"formula": "YPdAl2", "space_group": "Cmcm", "share_of_atoms": 0.571, "formation_energy_eV_per_atom": -0.837, "structure_is_by_analogy": true}, {"formula": "YPdAl", "space_group": "Pnma", "share_of_atoms": 0.429, "formation_energy_eV_per_atom": -0.916, "structure_is_from": "the Materials Project"}], "energy_above_that_mixture_meV_per_atom": 40}, "structure": {"cell": {"a": 10.185, "b": 4.28, "c": 6.897, "beta": 115.26}, "sites": [["Y", "4i", 0.3538, 0, 0.2212], ["Pd", "4i", 0.3639, 0, 0.7792], ["Al", "2a", 0, 0, 0], ["Al", "4i", 0.1273, 0, 0.4384]], "relaxed_in": "r²SCAN", "before_relaxation": {"source": "a calculated one from the Alexandria database", "space_group": "C2/m", "cell": {"a": 10.155, "b": 4.335, "c": 6.862, "beta": 114.72}, "sites": [["Y", "4i", 0.3515, 0, 0.2219], ["Pd", "4i", 0.3639, 0, 0.7782], ["Al", "2a", 0, 0, 0], ["Al", "4i", 0.1216, 0, 0.4384]]}}, "notes_on_the_results": {"notes": ["The relaxed crystal is itself among the listed phases, one from Alexandria.", "No lower state came from starting with parallel or opposed spins."]}, "run_times": {"relaxation_and_ground_state": ["The learned potential PET-MAD, first guess at the structure, which DFT may not use (7 atoms): 9 s on 4 vCPUs (AMD EPYC).", "r²SCAN single point, 8 runs (7 atoms): from 7 s (240 k-points, light settings) to 18 s (240 k-points, spin-polarised, light settings) on 4 vCPUs (AMD EPYC), summing to 92 s.", "r²SCAN single point, 5 runs: from 5 s (7 atoms, 672 k-points) to 18 s (14 atoms, 144 k-points, spin-polarised, light settings) on 16 vCPUs (AMD EPYC), summing to 59 s.", "r²SCAN relaxation (7 atoms, 288 k-points, 5 steps): 7 s on 16 vCPUs (AMD EPYC).", "r²SCAN single point with band energies (7 atoms, 384 k-points, bands at 424 k-points): 8 s on 16 vCPUs (AMD EPYC).", "Together these used 26 vCPU-minutes."]}}